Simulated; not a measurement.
{"formula": "Sb", "space_group": "R-3m", "property": "plasma frequency and Fermi velocity", "method": {"name": "r²SCAN+rVV10", "program": "The DFT code and BoltzTraP2 26.3.1", "known_error": "In our tests on 28 metals, its plasma frequencies missed the measured ones by 13% in the median and were mostly too high, most of all in the magnets Fe and FeSn, at 1.7 and 2.6 times the measured."}, "caution": "Some of these results are doubtful; see the notes after them.", "structure": {"cell": {"a": 4.328, "c": 11.342}, "sites": [["Sb", "6c", 0, 0, 0.2333]], "relaxed_in": "r²SCAN+rVV10", "starting_structure": "a measured one from the Crystallography Open Database"}, "values": {"plasma_frequency_eV": null, "rms_fermi_velocity_1e5_m_per_s": null, "resistivity_times_mean_free_path_1e-16_ohm_m2": null}, "ground_state": {"method": "r²SCAN+rVV10", "program": "dft", "energy_above_hull_meV_per_atom": 0, "magnetic_order": "none"}, "notes_on_the_results": {"notes": ["BoltzTraP2 interpolated the bands from 2496 irreducible k-points. The sums over the Fermi surface are at 300 K, without spin–orbit coupling. The plasma frequency is Drude's, unscreened. All electrons are taken to have one mean free path λ, which isn't calculated. Correlations that make electrons heavier are left out. The figures below failed a check, so they are only a guide, and aren't given as values.", "The plasma frequency is 1.86 eV in the ab plane and 1.61 along c, with a root mean square of 1.78. The root-mean-square velocity is 6.81 × 10⁵ m/s.", "The resistivity times λ is 108 × 10⁻¹⁶ Ω m² in the ab plane and 133 along c, with a harmonic mean of 115.", "These figures aren't settled: between the two densest k-meshes that were used, the lowest, the middle and the highest plasma frequency differ by 0.28, 0.53 and 0.53 eV, and their root mean square by 25%.", "These figures fail our check of the slopes at some points, where the interpolated ones are about 20% too shallow."]}, "run_times": {"this_property": ["r²SCAN+rVV10 single point with band energies, 6 runs (2 atoms, 9×9×9 k-mesh): from 5 s (bands at 344 k-points) to 13 s (bands at 320 k-points) on 4 vCPUs (AMD EPYC), summing to 48 s.", "r²SCAN+rVV10 single point with band energies (2 atoms, 9×9×9 k-mesh, bands at 2,496 k-points): 9 s on 16 vCPUs (AMD EPYC).", "BoltzTraP2, band interpolation and Boltzmann transport, 4 runs (2 atoms): from 8 s (3 bands, 146 irreducible k-points) to 36 s (4 bands, 2,496 irreducible k-points) on 4 vCPUs (Intel Xeon), summing to 62 s.", "Together these used 9.7 vCPU-minutes."]}}